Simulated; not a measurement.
{"formula": "Mg3Sn7", "space_group": "C2/m", "property": "relaxed structure and formation energy", "method": {"name": "r²SCAN", "program": "dft", "known_error": "On alloys and other crystals with few anions or none in our tests, it missed measured formation enthalpies by 0.05 eV per atom and volumes by 1.5% on average. Its competing phases and elements may have used any of our builds. Put on one zero, their energies agreed within 0.13 meV per atom in nine of ten, but about one magnetic run in fifty ended in another state."}, "notes": ["A learned potential took the relaxation's first steps, and DFT finished it. No distortion of lower symmetry was looked for, except any that an order of spins or orbitals brings, so the crystal may be unstable against one.", "The values with spin–orbit coupling rest on a further run, with no atom moved. All the others leave it out.", "The hull is built from a list of measured and predicted phases of these elements, in the same method. Most of those were relaxed by a learned potential and then loosely by DFT, which in a few left the potential's cell as it was.", "The states at the Fermi level are averaged over about 0.1 eV.", "A label such as Mg1 counts that element's sites, in the structure's order.", "The formation energy is relative to hcp Mg and grey Sn.", "Our list of phases has no other structure of this formula, so none was compared.", "r²SCAN puts grey tin, the reference for Sn, about 0.1 eV per atom too far below white tin, the metal (against the real difference in Mehl et al., arXiv:2010.07168). So a metal's formation energy can be about 0.1 eV too high for each Sn atom, as our fit to measured intermetallics also finds, with a wide scatter. That changes its energy above the hull only where elemental Sn is a competing phase."], "structure": {"cell": {"a": 17.007, "b": 4.573, "c": 6.759, "beta": 107}, "sites": [["Mg", "2a", 0, 0, 0], ["Mg", "4i", 0.1948, 0, 0.6014], ["Sn", "2c", 0, 0, 0.5], ["Sn", "4i", 0.2054, 0, 0.1167], ["Sn", "4i", 0.3914, 0, 0.7021], ["Sn", "4i", 0.4055, 0, 0.1918]], "relaxed_in": "r²SCAN", "before_relaxation": {"source": "a calculated one from the Alexandria database", "space_group": "C2/m", "cell": {"a": 17.377, "b": 4.504, "c": 6.764, "beta": 104.35}, "sites": [["Mg", "2a", 0, 0, 0], ["Mg", "4i", 0.1968, 0, 0.6054], ["Sn", "2c", 0, 0, 0.5], ["Sn", "4i", 0.2046, 0, 0.1178], ["Sn", "4i", 0.394, 0, 0.6939], ["Sn", "4i", 0.4038, 0, 0.1861]]}}, "values": {"formation_energy_eV_per_atom": 0.063, "energy_above_hull_meV_per_atom": 180, "cohesive_energy_eV_per_atom": 2.73, "band_gap_eV": 0.0, "states_at_fermi_level_per_eV_per_atom": 0.46, "unenhanced_sommerfeld_coefficient_mJ_per_K2_per_mol_of_atoms": 1.09, "density_g_per_cm3": 5.97, "volume_Å3_per_atom": 25.14, "magnetic_order": "none", "formation_energy_with_spin_orbit_eV_per_atom": 0.066, "band_gap_with_spin_orbit_eV": 0.0, "states_at_fermi_level_with_spin_orbit_per_eV_per_atom": 0.46, "dimensions_of_bonding": 3, "is_polar": false, "nearest_neighbours_Å": {"Mg–Sn": 3.14, "Sn–Sn": 3.19}, "neighbours": {"Mg1": "12 Sn at 3.24 to 3.38 Å [cuboctahedron]", "Mg2": "10 Sn at 3.14 to 3.43 Å and 2 Mg at 3.48 Å", "Sn1": "4 Mg (2 at 3.18 and 2 at 3.38 Å) and 8 Sn (4 at 3.19 and 4 at 3.46 Å) [cuboctahedron]", "Sn2": "5 Mg at 3.14 to 3.43 Å and 7 Sn (2 at 3.26, 3 at 3.29 and 2 at 3.38 Å) [cuboctahedron]", "Sn3": "5 Mg (2 at 3.14, 1 at 3.21 and 2 at 3.24 Å) and 7 Sn at 3.25 to 3.53 Å [cuboctahedron]", "Sn4": "8 Sn at 3.19 to 3.53 Å and 4 Mg (2 at 3.27 and 2 at 3.39 Å)"}, "lowest_mixture_of_other_formulas": [{"formula": "Sn", "share_of_atoms": 0.55}, {"formula": "Mg2Sn", "space_group": "Fm-3m", "share_of_atoms": 0.45, "formation_energy_eV_per_atom": -0.26, "structure_is_from": "the Materials Project"}], "energy_above_that_mixture_meV_per_atom": 180}, "notes_on_the_results": {"notes": ["The relaxed crystal is itself among the listed phases, one from Alexandria.", "No moments survive from a start with parallel spins."]}, "run_times": {"relaxation_and_ground_state": ["The learned potential PET-MAD, first guess at the structure, which DFT may not use (10 atoms): 15 s on 4 vCPUs (AMD EPYC).", "r²SCAN single point, 2 runs (10 atoms): 19 s (48 k-points, spin-polarised) and 24 s (144 k-points, light settings) on 4 vCPUs (Intel Xeon).", "r²SCAN single point (10 atoms, 144 k-points, spin-polarised, light settings): 6 s on 16 vCPUs (AMD EPYC).", "r²SCAN relaxation, 3 runs (10 atoms): from 11 s (196 k-points, 4 steps) to 26 s (405 k-points, 9 steps) on 16 vCPUs, summing to 58 s.", "r²SCAN single point with band energies (10 atoms, 200 k-points, bands at 278 k-points): 9 s on 16 vCPUs (AMD EPYC).", "r²SCAN single point with density of states (10 atoms, 100 k-points, 800-point k-mesh for the density of states): 24 s on 16 vCPUs (Intel Xeon).", "r²SCAN+SOC single point with density of states (10 atoms, 100 k-points, 800-point k-mesh for the density of states): 33 s on 16 vCPUs (AMD EPYC).", "Together these used 39 vCPU-minutes."]}}